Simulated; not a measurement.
{"property": "core-level binding energies and their shifts (XPS)", "surface": "fluorinated monoclinic HfO₂(-111), with 18.3 F per nm²", "species": "MeSH (methanethiol), adsorbed whole. Its S is bonded to 1 Hf of the surface. Within the slab 1 Hf–F bond opened.", "structure_from": "r²SCAN+rVV10 in our DFT code relaxed it, after a search with a learned potential. It's the lowest structure found in which the adsorbate stays whole, and its reactions, which may lead lower, weren't searched for. In that functional it lies at -0.91 eV from the clean slab and the free adsorbate.", "series": ["Core levels after adsorption of H2S and the thiols, RSH, on fluorinated monoclinic HfO₂(-111), with 18.3 F per nm², changing the group R", "Core levels after adsorption of MeSH on monoclinic HfO₂(-111), changing how the surface is ended"], "slab": "The slab was cut from the bulk crystal, with 3 trilayers, of which the lowest is held. Some of the top layer's O were each exchanged for two F, at places that were sought with the learned potential PET-MAD and ranked in r²SCAN+rVV10. That layer is an oxyfluoride, with about a quarter of the F below the surface. Its back has the same ending, which is held too. Here its cell has 48 F, 36 Hf, 48 O, C, S and 4 H in all, on 1.31 nm², which makes 0.76 of the added species per nm². The clean face is metastable, as a rearranged form of a slab of 132 atoms lies about 2.0 eV lower in r²SCAN+rVV10.", "definition": "A binding energy is the energy that takes one electron out of that atom's core shell, with the other electrons relaxed and the nuclei held, as in the main line of an X-ray photoelectron spectrum (XPS). It counts from the clean face's vacuum level, with the substrate's own lines held where they are on the clean face, as spectra are aligned in practice. A measured spectrum counts from the sample's Fermi level, and so lies several eV lower, so it's the distances between the lines here, the substrate's included, that compare with one. A shift is this line less the other, so that a positive one is a higher binding energy. Its initial-state part is the change in the depth of the shell's Kohn–Sham level without a hole, and its final-state part is the rest, which is negative where the hole is better screened. Satellites, multiplets and vibrations are left out.", "method": "Plane-wave PAW DFT in VASP 6.6.1, in r²SCAN, HSE06 and PBEsol, all on that one structure, with a cutoff of 450 eV, real-space projectors, Gaussian smearing of 0.05 eV, the Γ point, and the Coulomb kernel cut off across the vacuum. The PAW files are F, Hf_sv_GW, O, C, S_GW and H. Each energy is the difference of two self-consistent total energies, with and without the hole (ΔSCF). The hole is spherical and has no spin, and the rest of the core is frozen. The runs have no spin. The electron leaves the slab. Our own classical correction turns the thin slab, with a hole in every cell, into a thick solid with one hole. It treats the hole as a charge in a layered dielectric (after Komsa and Pasquarello, Phys. Rev. Lett. 110, 095505, 2013), whose permittivity is the slab's own answer to a field in r²SCAN. With a hole the bands' fillings are held, with few or no empty bands, so VASP's warnings of too few bands and of their order are expected. The energy is minimised until a step gains under 3 meV, or for at most 16 steps (twice, if those still gain over 30), in PBEsol from the ground state's orbitals, and then in each other functional from the last one's. That aims at the state which grows out of the ground state, though where the hole pulls an empty level down, electrons can drift into it. Charges are Bader's, from critic2, and count the hole's own. They're only a rough guide to a shift, since a hole makes its atom's basin swell, and the border between two atoms of one element moves easily. So a species' gain of Bader electrons overstates what the hole draws from the slab, most of all where its atom is bonded to the surface. A bond here is a distance within about 0.4 Å of the sum of two covalent radii.", "scale": "The calculation gives only differences, so each functional is made to match one measured line of each element, which no shift depends on: S 2p3/2 at 170.2 eV in H2S gas (as given by Jolly, 1980); C 1s at 290.84 eV in CH4 gas (as given by Wang and Chong, 2025); Hf 4f7/2 at 14.2 eV from the Fermi level in hafnium (as given by the X-Ray Data Booklet), with HSE06 made to match r²SCAN on HfCl4 gas instead; F 1s at 694.31 eV in HF gas (as given by Beach, 1985); O 1s at 539.9 eV in H2O gas (as given by Ozaki et al., 2016). ", "known_errors": "Our lab check was on OH, water and small molecules on oxides, half of them on TiO₂. r²SCAN missed 14 measured shifts between two lines of one element in one sample by 0.30 eV on average, or 11% of their mean size (HSE06 by 0.31 eV and PBEsol by 0.29 eV), and by 1.1 at most, and had the right sign in 14 of the 14 of 0.2 eV or more. It missed 4 distances between lines of unlike elements by 0.34 eV on average, or 0.16% (HSE06 by 0.26 eV and PBEsol by 0.53 eV), and by 0.5 at most. That met our own marks. It had no case like this one, with such a species on this sort of substrate, so these values' errors may be larger. A transition metal's own line in a compound is less sure: r²SCAN missed 6 measured shifts of Ti, Cr, Fe and Co between gases by 0.45 eV on average, or 18% (HSE06 by 0.30 eV). The scale of Hf is set in a metallic crystal, and carries over to other materials less well. On such scales r²SCAN's binding energies of gases were off from measurements by -0.1 to +0.1 eV for Sn, -1.2 to -0.3 eV for Ti, -1.1 to -0.3 eV for Cr, +0.3 to +0.4 eV for Fe and +0.2 to +0.9 eV for Co (at most 0.3%), and no other element was tested. A distance between such a line and another element's has that error too, and shifts between like compounds should be surer. On the molecules by which we chose the PAW files, r²SCAN's shifts differed on average from those of all-electron PySCF, whose whole core relaxes, by 0.29 eV for S (6%; 6 molecules; 0.05 eV in the final-state part alone), 0.05 eV for C (1%; 10 molecules; 0.03 eV in the final-state part alone), 0.04 eV for Hf (2%; 3 molecules; 0.25 eV in the final-state part alone), 0.03 eV for F (3%; 8 molecules; 0.01 eV in the final-state part alone) and 0.03 eV for O (2%; 8 molecules; 0.05 eV in the final-state part alone). In tests on a few insulators and semiconductors, a line moved by 0.03 eV on average and 0.16 at most with the holes twice as far apart, at the same coverage (21 holes, in PBEsol); by 0.03 eV on average and 0.10 at most with a thicker slab (9 holes, in PBEsol); by 0.01 eV on average and 0.08 at most with a finer k-mesh (15 holes, in PBEsol); by 0.03 eV on average and 0.13 at most with a cutoff of 600 eV and exact projectors (9 holes, in r²SCAN). Between our thin slabs of one compound, the distance of the substrate's own lines from each other varies by up to about 0.4 eV (0.7 in SrTiO₃). No shift of a surface species from a free molecule was checked against measurements, and such a one also has the error of the face's vacuum level. The lines are for this coverage, and include the field of the species in the other cells. In three PBEsol tests outside metals, a quarter of the coverage moved a line by 0.14 to 0.37 eV, or 14 to 27% of the species' change to the vacuum level. A line also depends on its structure: bonds 0.02 Å shorter moved one molecule's Hf 4f by 0.22 eV.", "substrate": {"about": "Its own lines are of a hole on one atom near the clean slab's middle, which is only 5 Å under its outermost atoms, moved by their initial-state shifts to the mean of that element's atoms there.", "binding_energy_eV": {"Hf 4f7/2": {"r²SCAN": 23.8, "HSE06": 23.9, "PBEsol": 23.3}, "O 1s": {"r²SCAN": 537.84, "HSE06": 537.95, "PBEsol": 537.83}}, "standard_deviation_of_those_atoms'_levels_in_r²SCAN_eV": {"Hf": 0.08, "O": 0.21}, "electronic_permittivity_in_the_slab's_middle_in_r²SCAN": 4.4, "change_of_the_vacuum_level_from_the_clean_face's_in_r²SCAN_eV": -0.52}, "lines": [{"line": "S 2p3/2", "atom": "S1", "which_is": "S in MeSH, bonded to H and C, and to Hf of the surface", "atoms_like_it_with_itself": 1, "bond_lengths_ang": {"H": [1.34], "C": [1.82], "surface Hf": [2.92]}, "height_over_the_clean_face's_outermost_heavy_atom_ang": 0.7, "binding_energy_eV": {"r²SCAN": 170.04, "HSE06": 170.1, "PBEsol": 170.0}, "shifts": [{"from": "free MeSH's S bonded to H and C", "eV": {"r²SCAN": 0.58, "HSE06": 0.62, "PBEsol": 0.5}, "initial-state_part_in_r²SCAN_eV": 2.12, "final-state_part_in_r²SCAN_eV": -1.54}], "in_r²SCAN": {"bader_charge_without_and_with_the_hole_e": [-0.02, -0.03], "species'_gain_of_bader_electrons_with_the_hole": 0.17, "correction_for_the_hole's_images_already_included_eV": 2.69}}, {"line": "C 1s", "atom": "C2", "which_is": "C in MeSH, bonded to 3 H and S", "atoms_like_it_with_itself": 1, "bond_lengths_ang": {"H": [1.09, 1.09, 1.09], "S": [1.82]}, "height_over_the_clean_face's_outermost_heavy_atom_ang": 1.3, "binding_energy_eV": {"r²SCAN": 291.54, "HSE06": 291.58, "PBEsol": 291.47}, "shifts": [{"from": "free MeSH's C bonded to 3 H and S", "eV": {"r²SCAN": -0.06, "HSE06": -0.02, "PBEsol": -0.14}, "initial-state_part_in_r²SCAN_eV": 1.17, "final-state_part_in_r²SCAN_eV": -1.23}], "in_r²SCAN": {"bader_charge_without_and_with_the_hole_e": [-0.11, -1.12], "species'_gain_of_bader_electrons_with_the_hole": 0.12, "correction_for_the_hole's_images_already_included_eV": 2.76}}, {"line": "Hf 4f7/2", "atom": "Hf3", "which_is": "surface Hf bonded to 3 O and 4 F, and to S of the species", "atoms_like_it_with_itself": 1, "bond_lengths_ang": {"O": [1.95, 2.05, 2.28], "F": [2.04, 2.06, 2.13, 2.37], "species S": [2.92]}, "height_over_the_clean_face's_outermost_heavy_atom_ang": -2.1, "binding_energy_eV": {"r²SCAN": 24.67, "HSE06": 24.81, "PBEsol": 24.14}, "shifts": [{"from": "the substrate's own line", "eV": {"r²SCAN": 0.87, "HSE06": 0.91, "PBEsol": 0.84}, "initial-state_part_in_r²SCAN_eV": 0.77, "final-state_part_in_r²SCAN_eV": 0.1}], "in_r²SCAN": {"bader_charge_without_and_with_the_hole_e": [2.68, 2.79], "correction_for_the_hole's_images_already_included_eV": 2.35}}, {"line": "F 1s", "atom": "F4", "which_is": "surface F bonded to Hf", "atoms_like_it_with_itself": 1, "bond_lengths_ang": {"Hf": [1.91]}, "height_over_the_clean_face's_outermost_heavy_atom_ang": -0.5, "binding_energy_eV": {"r²SCAN": 691.16, "HSE06": 691.16, "PBEsol": 691.07}, "in_r²SCAN": {"bader_charge_without_and_with_the_hole_e": [-0.68, 0.04], "correction_for_the_hole's_images_already_included_eV": 2.4}}, {"line": "Hf 4f7/2", "atom": "Hf5", "which_is": "surface Hf bonded to 4 F and 4 O", "atoms_like_it_with_itself": 1, "bond_lengths_ang": {"F": [1.9, 2.07, 2.2, 2.23], "O": [2.1, 2.14, 2.26, 2.39]}, "height_over_the_clean_face's_outermost_heavy_atom_ang": -2.2, "binding_energy_eV": {"r²SCAN": 24.78, "HSE06": 24.9, "PBEsol": 24.23}, "shifts": [{"from": "the substrate's own line", "eV": {"r²SCAN": 0.98, "HSE06": 1.0, "PBEsol": 0.93}, "initial-state_part_in_r²SCAN_eV": 0.66, "final-state_part_in_r²SCAN_eV": 0.32}], "in_r²SCAN": {"bader_charge_without_and_with_the_hole_e": [2.73, 2.92], "correction_for_the_hole's_images_already_included_eV": 2.29}}], "agreement_of_the_functionals": {"shifts_whose_sign_they_agree_on": 3, "shifts_whose_sign_they_disagree_on": 0, "other_shifts_within_0.1_eV_of_zero_in_one_or_more": 1, "their_mean_span": "0.10 eV, or 15% of the shifts' mean size"}, "clean_face's_top_atoms'_binding_energies_in_r²SCAN_eV": ["F bonded to Hf, 0.0 Å deep: 690.96", "Hf bonded to 5 F and 3 O, 1.8 Å deep: 24.59", "F bonded to 2 Hf, 0.9 Å deep: 692.22", "F bonded to 3 Hf, 1.4 Å deep: 693.89", "Hf bonded to 5 F and 4 O, 2.1 Å deep: 25.17", "Hf bonded to 3 O and 4 F, 2.2 Å deep: 24.73", "Hf bonded to 3 F and 4 O, 2.7 Å deep: 24.60"], "structure": {"about": "In Å, with z along the outward normal. The atoms with lines are numbered, and the rest of the species and the slab's nearest atoms follow.", "cell_ang": [[11.87, 0.0, 0.0], [-4.945, 11.033, 0.0], [0.0, 0.0, 24.0]], "atoms": ["S1 0.00 0.00 0.00", "C2 -1.41 -0.98 0.60", "Hf3 0.68 -0.28 -2.83", "F4 -4.11 3.25 -1.20", "Hf5 -1.79 2.04 -2.94", "H -1.40 -1.97 0.15", "H -1.32 -1.06 1.68", "H -2.31 -0.44 0.33", "H 0.96 -0.86 0.39", "F -2.19 1.15 -1.31", "Hf -5.04 3.43 -2.86", "O 0.25 1.62 -2.69", "F 2.22 -0.73 -1.56", "O 0.60 -0.72 -4.83", "F -0.52 -1.86 -2.28", "F -1.04 3.47 -1.63", "F 2.60 0.21 -3.62", "O -1.43 0.05 -3.62", "F -3.00 3.82 -3.37", "F -3.93 1.45 -3.09", "O -2.17 2.03 -5.16", "F 1.74 -2.36 -3.19", "O -0.55 3.83 -3.93", "F -1.83 -3.79 -1.63", "F -3.44 -1.39 -1.84", "F -4.30 7.64 -0.70", "F -6.24 1.91 -2.15", "O -5.45 5.33 -2.58", "F -4.86 0.26 -0.67", "F -2.80 6.01 -1.83", "Hf 1.05 3.46 -2.48", "Hf 3.78 -1.64 -2.81", "F 2.77 2.23 -1.85"]}, "run_times": ["the ground state of a slab in VASP, in PBEsol and then r²SCAN and then HSE06, with its answer to a field (138 atoms): 3,177 s on 16 vCPUs (Intel Xeon).", "a core hole of a slab in VASP, in PBEsol and then r²SCAN and then HSE06, 5 runs (138 atoms): 2,390 to 4,435 s each on 16 vCPUs (AMD EPYC, Intel Xeon)."]}